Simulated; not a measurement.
{"formula": "GaSe", "space_group": "P-6m2", "property": "relaxed structure and formation energy", "method": {"name": "r²SCAN+rVV10", "program": "dft", "known_error": "On layered crystals in our tests, it missed measured formation enthalpies by 0.08 eV per atom and volumes by 1.9% on average. Its competing phases and elements may have used one too. Put on one zero, their energies agreed within 0.13 meV per atom in nine of ten, but about one magnetic run in fifty ended in another state."}, "notes": ["A learned potential took the relaxation's first steps, and DFT finished it. No distortion of lower symmetry was looked for, except any that an order of spins or orbitals brings, so the crystal may be unstable against one.", "The hull is built from a list of measured and predicted phases of these elements, in the same method. Most of those were relaxed by a learned potential and then loosely by DFT, which in a few left the potential's cell as it was.", "A label such as Ga1 counts that element's sites, in the structure's order.", "The formation energy is relative to α-Ga and trigonal Se.", "The gap in r²SCAN+rVV10 is typically 20 to 30% too narrow, by our tests."], "structure": {"cell": {"a": 3.755, "c": 16.06}, "sites": [["Ga", "2g", 0, 0, 0.0757], ["Ga", "2h", "1/3", "2/3", 0.4243], ["Se", "2g", 0, 0, 0.3523], ["Se", "2i", "2/3", "1/3", 0.1478]], "relaxed_in": "r²SCAN+rVV10", "before_relaxation": {"source": "a measured one from the Crystallography Open Database", "space_group": "P-6m2", "cell": {"a": 3.743, "c": 15.919}, "sites": [["Ga", "2g", 0, 0, 0.075], ["Ga", "2h", "1/3", "2/3", 0.425], ["Se", "2g", 0, 0, 0.35], ["Se", "2i", "2/3", "1/3", 0.15]]}}, "values": {"formation_energy_eV_per_atom": -0.676, "energy_above_hull_meV_per_atom": 0, "cohesive_energy_eV_per_atom": 3.54, "band_gap_eV": 1.43, "gap_is_direct": true, "least_direct_gap_eV": 1.43, "density_g_per_cm3": 5.04, "volume_Å3_per_atom": 24.52, "magnetic_order": "none", "dimensions_of_bonding": 2, "is_polar": false, "nearest_neighbours_Å": {"Ga–Ga": 2.43, "Ga–Se": 2.46}, "neighbours": {"Ga1": "1 Ga at 2.43 Å and 3 Se at 2.46 Å [GaSe₃, with angles of 100°]", "Ga2": "1 Ga at 2.43 Å and 3 Se at 2.46 Å [GaSe₃, with angles of 100°]", "Se1": "3 Ga at 2.46 Å", "Se2": "3 Ga at 2.46 Å"}, "lowest_mixture_of_other_formulas": [{"formula": "Ga7Se10", "space_group": "R32", "share_of_atoms": 0.85, "formation_energy_eV_per_atom": -0.69, "structure_is_by_analogy": true}, {"formula": "Ga", "share_of_atoms": 0.15}], "energy_above_that_mixture_meV_per_atom": -90}, "measured": ["Measured at an unlisted temperature: a = 3.743 Å and c = 15.919 Å (Cenzual et al., Acta Crystallographica B, 1991; COD 2105478). The relaxed volume is 1.5% larger. In the measured cell, the relaxed fractional coordinates put every atom within 0.04 Å of its measured place.", "The measured enthalpy of formation is −0.824 ± 0.052 eV per atom, at 298 K, taken here to be of the form with space group P-6m2 (quoted by Gutiérrez et al., ACS Applied Nano Materials, 2023).", "The measured least direct gap is 2.13 eV, at 10 K (quoted by Fernelius, Wright Laboratory report WL-TR-94-4013, 1994).", "The measured binding energy of the exciton is 0.0206 eV, on undoped crystals (quoted by Sprincean et al., Materials, 2024).", "The measured bulk modulus is 34 ± 2 GPa, by compression (quoted by Srour et al., arXiv:1803.08158, 2018).", "Another published value of the bulk modulus is 28.6 GPa, the Reuss average, which is a lower bound, from measured elastic constants (assessed by Srour et al., arXiv:1803.08158, 2018).", "The measured pressure of the first change of structure is about 22 GPa, to the rock-salt structure, at room temperature, by synchrotron x-ray diffraction, on a bulk sample grown by the Bridgman method (Diep et al., Scientific Reports, 2021).", "The measured heat capacity is about 23.95 J/(K·mol of atoms), at 300 K (quoted by Fernelius, Wright Laboratory report WL-TR-94-4013, 1994).", "The measured standard entropy is 35.85 J/(K·mol of atoms), at 298 K (quoted by Gutiérrez et al., ACS Applied Nano Materials, 2023).", "The measured linear thermal expansion is 10.8 × 10⁻⁶/K, along c, at 300 K, on a single crystal (quoted by Fernelius, WL-TR-94-4013, 1994).", "The measured linear thermal expansion is 9.1 × 10⁻⁶/K, in the basal plane, at 300 K, on a single crystal (quoted by Fernelius, WL-TR-94-4013, 1994).", "The measured highest Raman-active phonon that isn't an LO mode is 308 cm⁻¹, by Raman spectroscopy, on a bulk crystal (quoted by Rakhlin et al., arXiv:2310.01979, 2023).", "The measured static permittivity is 9.8, in the basal plane, from channel spectra (Leung et al., Journal of Physics and Chemistry of Solids, 1966).", "The measured electronic permittivity is 7.45, in the basal plane, from channel spectra (Leung et al., Journal of Physics and Chemistry of Solids, 1966).", "The measured electron mobility is 80 cm²/(V s), along c, at 300 K (quoted by Fernelius, Wright Laboratory report WL-TR-94-4013, 1994).", "The measured hole mobility is 210 cm²/(V s), along c, at 300 K (quoted by Fernelius, Wright Laboratory report WL-TR-94-4013, 1994).", "The measured elastic constants are C₁₁ = 105 GPa, C₁₂ = 32.5 GPa, C₃₃ = 35.1 GPa, C₄₄ = 10.4 GPa and C₆₆ = 36.3 GPa, by Brillouin scattering, on a single crystal (quoted by Paulo-Wach et al., Applied Physics Letters, 2025).", "The measured elastic constant C₁₃ is 12.6 GPa, by Brillouin scattering (quoted by Fernelius, Wright Laboratory report WL-TR-94-4013, 1994).", "A measured enthalpy of formation is usually for about 298 K, and from the elements in their standard states. It includes zero-point motion and the heat that the compound and its elements take up from 0 K, which a calculated formation energy leaves out.", "Measured: band gap 2.01 eV (hexagonal layered, 300 K, photoluminescence).", "Measured: band gap 2.03 eV (300 K, quoted from Bube 1960).", "Measured: band gap 2.0 eV (300 K).", "Measured on GaSe (hexagonal, layered): density 5.03 g/cm³.", "Measured on GaSe (phase not stated): density 5.03 g/cm³ (298 K).", "Measured on GaSe (hexagonal, P63/mmc): density 5.03 g/cm³.", "Measured: formation enthalpy -159 kJ/mol (298 K).", "Measured: smallest direct gap 2.03 eV (ε, single crystal, 300 K, from excitonic lineshape fit to absorption edge, E perpendicular to c, optical absorption).", "Measured: volume 24.14 Å³/atom (diffraction)."], "notes_on_the_results": {"notes": ["Through its 3 Se, each Ga shares corners with 6 Ga (Ga–Se–Ga 100°).", "The strongest bonds, judged by their lengths, form layers, and the shortest contact between those is Se–Se at 3.94 Å.", "Another structure of this formula, a measured one (COD 9008968) in space group P6_3/mmc, is level with the crystal, and has nearly the same volume.", "The relaxed crystal is itself among the listed phases, one from the Materials Project, and the Materials Project or the COD lists a sample in its space group.", "No moments survive from a start with parallel spins.", "The band gap is direct, at Γ."]}, "run_times": {"relaxation_and_ground_state": ["r²SCAN+rVV10 single point (8 atoms, 72 k-points, spin-polarised): 11 s on 4 vCPUs (AMD EPYC 9R45).", "r²SCAN+rVV10 relaxation, 2 runs (8 atoms): 22 s (72 k-points, 7 steps) and 28 s (300 k-points, 5 steps) on 4 vCPUs (Intel Xeon 6975P-C).", "r²SCAN+rVV10 single point with band energies, 2 runs (8 atoms, 72 k-points): 15 s (bands at 56 k-points) and 16 s (bands at 18 k-points) on 4 vCPUs (Intel Xeon).", "Together these used 6.1 vCPU-minutes."]}}